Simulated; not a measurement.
{"formula": "K3VSi2O7", "space_group": "Cmcm", "property": "effective masses", "method": {"name": "r²SCAN+U without spin–orbit coupling or phonons, as the bare bands' conductivity masses, averaged over each edge's carriers at 300 K", "program": "The DFT code and BoltzTraP2 26.3.1"}, "notes": ["A carrier's mass is the harmonic mean over directions.", "The distance to the next band is the least at one k-point, among the states within 0.1 eV of the edge.", "The moments are held in their order, which a real crystal may have lost at 300 K. Another order, even of nearly the same energy, can halve or double a heavy mass.", "Values are capped at 50 mₑ. A heavier mass is only rough, and the interpolation's noise can make it far too light.", "These masses can depend strongly on the U, and with the same U two codes differed by a quarter in one of our tests. Real carriers in such a crystal may hop as small polarons, which are left out.", "The remaining notes are on the crystal's structure and ground state.", "In our tests on oxides, the gap in r²SCAN with a U missed measured ones by 0.5 eV on average, and was about as often too wide as too narrow.", "r²SCAN+U can choose the wrong magnetic order, or give one to a crystal that really has none.", "With a U, an order of the d orbitals can distort a crystal far more than it really does."], "caution": "Some of these results are doubtful; see the notes after them.", "structure": {"cell": {"a": 5.48, "b": 9.649, "c": 13.459}, "sites": [["K", "4c", 0, 0.007, 0.25], ["K", "8f", 0, 0.3351, 0.0949], ["V", "4a", 0, 0, 0], ["Si", "8f", 0, 0.3345, 0.6272], ["O", "4c", 0, 0.6464, 0.25], ["O", "8f", 0, 0.1722, 0.5994], ["O", "16h", 0.2425, 0.4124, 0.5862]], "relaxed_in": "r²SCAN+U (U = 1 eV on V)", "starting_structure": "a guess, made by putting other elements into another crystal's structure, and relaxing or resizing it with learned potentials"}, "values": {"electron_mass_mₑ": 3.6, "electron_masses_by_direction_mₑ": {"along a": 1.2, "along c": "over 50", "along b": "over 50"}, "electron_density_of_states_mass_mₑ": 7.7, "effective_density_of_conduction_states_at_300_K_per_cm3": 5.4e+20, "distance_to_the_next_conduction_band_of_its_spin_eV": 0.0, "hole_mass_mₑ": 9.1, "hole_masses_by_direction_mₑ": {"along a": 4.7, "along b": 14, "along c": 24}, "hole_density_of_states_mass_mₑ": 6.7, "effective_density_of_valence_states_at_300_K_per_cm3": 4.3e+20, "distance_to_the_next_valence_band_of_its_spin_eV": 0.0}, "ground_state": {"method": "r²SCAN+U", "program": "dft", "energy_above_hull_meV_per_atom": 0, "magnetic_order": "antiferromagnetic"}, "notes_on_the_results": {"notes": ["Electrons: 1.22 mₑ along a, 120 along c and 5600 along b, with a harmonic mean of 3.63. Their density-of-states mass, with all bands and valleys, is 7.75 mₑ. At the edge's own wavevector, the next band of its spin lies 0.02 eV higher. Among the states within 0.1 eV of the edge, that vertical distance falls to zero.", "The gap of these bands, 1.46 eV, is well under HSE06's, 3.10, but HSE06 can overstate the gaps of such compounds, so either may be the nearer.", "The magnetic cell is twice as large as the crystal's primitive cell. That folds the bands, so the next band can be the same one, brought from another wavevector.", "The remaining notes are on the crystal's structure and ground state.", "The crystal's relaxation began in space group P6_3/mmc with 26 atoms in the primitive cell, and didn't keep that symmetry."], "on_the_method": {"known_error": "We have no test on magnets or on bands as narrow as its electrons' and holes', whose masses depend strongly on the functional and the U, and whose real carriers often hop as small polarons."}}, "run_times": {"this_property": ["r²SCAN+U single point with band energies, 4 runs (52 atoms, 60 k-points, spin-polarised): from 53 s (bands at 26 k-points) to 4.4 min (bands at 320 k-points) on 16 vCPUs, summing to 13 min.", "BoltzTraP2, band interpolation and Boltzmann transport (52 atoms, 12 bands, 118 irreducible k-points): 3 s on 4 vCPUs (AMD EPYC).", "Together these used 3.3 vCPU-hours."]}}